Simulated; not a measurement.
{"formula": "Sr7CaPt2O12", "space_group": "R32", "property": "electronic permittivity and Born charges", "method": {"name": "HSE06 perturbation theory, with the ions held, on the structure from r²SCAN", "program": "dft", "known_error": "In our tests of HSE06 on 19 crystals without moments, the electronic permittivity was typically 2% from the measured one, and at worst 35% too low."}, "notes": ["The indices and the reflectance, at normal incidence, hold well below the gap and above the vibrations, and the polarisability is by Clausius and Mossotti's relation. A single permittivity is a mean over directions, and the single index and the reflectance follow from the mean electronic permittivity. The principal indices are listed lowest first, and the birefringence is their spread.", "Tensors have x along a and y in the plane of a and b, and a Born tensor is that of the atom at its site's listed position, with a row for each direction of the field. An element's sites are numbered in the structure's order.", "The structure's stability wasn't tested in HSE06.", "The values leave out spin–orbit coupling.", "The remaining notes are on the crystal's structure and ground state.", "In our tests on compounds of Rh, Ir, Pd, Pt or Au with oxygen or a halogen, the gap in r²SCAN was typically 30 to 50% narrower than HSE06's, which may itself be too wide."], "structure": {"cell": {"a": 9.743, "c": 11.711}, "sites": [["Sr", "3a", 0, 0, 0], ["Sr", "9d", 0.3672, 0, 0], ["Sr", "9e", 0.635, 0, 0.5], ["Ca", "3b", 0, 0, 0.5], ["Pt", "6c", 0, 0, 0.2536], ["O", "18f", 0.0256, 0.1838, 0.1513], ["O", "18f", 0.0254, 0.8441, 0.6425]], "relaxed_in": "r²SCAN", "starting_structure": "a guess, made by putting other elements into another crystal's structure, and relaxing or resizing it with learned potentials"}, "values": {"electronic_permittivity": 4.0, "refractive_index": 2.0, "principal_refractive_indices": [1.981, 1.981, 2.041], "birefringence": 0.06, "reflectance_below_the_gap": 0.111, "electronic_polarisability_Å3_per_formula_unit": 38.3, "electronic_permittivity_tensor": [[3.92, 0, 0], [0, 3.92, 0], [0, 0, 4.16]], "born_charges_e": [{"site": "Sr1", "mean": 2.43, "tensor": [[1.68, 0, 0], [0, 1.68, 0], [0, 0, 3.92]]}, {"site": "Sr2", "mean": 2.61, "tensor": [[2.49, 0, 0], [0, 2.96, 0.5], [0, 0.41, 2.37]]}, {"site": "Sr3", "mean": 2.61, "tensor": [[2.6, 0, 0], [0, 2.9, 0.48], [0, 0.38, 2.34]]}, {"site": "Ca", "mean": 2.26, "tensor": [[1.56, 0, 0], [0, 1.56, 0], [0, 0, 3.66]]}, {"site": "Pt", "mean": 2.21, "tensor": [[2.14, 0.02, 0], [-0.02, 2.14, 0], [0, 0, 2.34]]}, {"site": "O1", "mean": -2.07, "tensor": [[-1.68, 0.4, -0.28], [0.3, -2.31, 0.59], [-0.27, 0.57, -2.23]]}, {"site": "O2", "mean": -2.05, "tensor": [[-1.82, 0.42, 0.42], [0.5, -2.17, -0.57], [0.41, -0.6, -2.17]]}]}, "ground_state": {"method": "r²SCAN", "program": "dft", "energy_above_hull_meV_per_atom": 2, "magnetic_order": "none"}, "run_times": {"this_property": ["HSE06 single point (22 atoms, 3×3×3 k-mesh): 67 s on 16 vCPUs (Intel Xeon).", "HSE06 DFPT permittivity and Born charges with their ground state (22 atoms, 3×3×3 k-mesh, further k-points of its own for the field's response): 1.8 min on 32 vCPUs (Intel Xeon).", "Together these used 75 vCPU-minutes."]}}